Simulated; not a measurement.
{"formula": "Y3RuAg", "space_group": "C2/m", "property": "orbital make-up of the electronic states", "method": {"name": "r²SCAN, with Löwdin's projections of the states", "program": "our DFT code", "known_error": "In our tests on 61 crystals, our DFT code and VASP agreed within 0.05 eV on a centre and 1 point on a share nine times in ten, but another choice of orbitals often changes a share by 10 to 60% of itself, and typically moves a centre by 0.1 eV, or by 0.3 for an early metal's d and 0.7 for a metal's p."}, "notes": ["Our DFT code projects the states on free atoms' orbitals, made orthogonal by Löwdin's method, and our own script averages over energy, so counts and shares are approximate.", "A shell's centre is the mean energy of the middle 80% of its filled states, over all its element's atoms, and its marks are the means around their 10% and 90% points. Its count includes its share of the bonds, so a formally empty shell has one too.", "Energies are from the Fermi level, and states are counted down to −12 eV, or −17 for Y 4d. A shell may have gaps between its marks, so its centre is a mean and needn't be a level. Weight in a distant band can pull a mark far out, and the centre too.", "Densities of states are of both spins, and are converged to about 5%, except beside narrow peaks and in dips. Those at the Fermi level are averaged over about 0.1 eV, so beside a steep edge they take in its tail.", "The rest of the states lies in shells that aren't named, such as most elements' outer s, or in no orbital, as between the atoms. Most metals' empty p shells aren't projected on, so their neighbours' counts and shares take in part of that weight.", "The d shell of Y is wide enough to take in part of the neighbours' states, so its weight in the filled states and at the Fermi level can be too high."], "structure": {"cell": {"a": 6.436, "b": 15.353, "c": 5.657, "beta": 118.48}, "sites": [["Y", "4g", 0, 0.1918, 0], ["Y", "8j", 0.1927, 0.39, 0.3652], ["Ru", "4h", 0, 0.2496, 0.5], ["Ag", "4i", 0.2306, 0, 0.0651]], "relaxed_in": "r²SCAN", "starting_structure": "a calculated one from the Alexandria database"}, "values": {"filled_shells": {"Y 4d": {"electrons_per_atom": 2.0, "centre_eV": -1.73, "lower_mark_eV": -3.6, "upper_mark_eV": -0.3}, "Ru 4d": {"electrons_per_atom": 7.5, "centre_eV": -2.09, "lower_mark_eV": -2.9, "upper_mark_eV": -1.1}, "Ag 4d": {"electrons_per_atom": 9.8, "centre_eV": -5.09, "lower_mark_eV": -5.7, "upper_mark_eV": -4.6}}, "states_at_the_fermi_level_per_eV_per_atom": 0.6, "mean_states_per_eV_per_atom_in_ranges_from_the_fermi_level": {"−1.5 to 0 eV": 0.67, "−0.3 to 0 eV": 0.6, "0 to 0.3 eV": 0.68, "0 to 1.5 eV": 0.93}, "shares_at_the_fermi_level_percent": {"Y 4d": 70, "Ru 4d": 8, "Ag 4d": 2, "the rest": 20}, "states_at_the_fermi_level_per_eV_per_atom_of_its_element": {"Y 4d": 0.7, "Ru 4d": 0.24, "Ag 4d": 0.05}}, "ground_state": {"method": "r²SCAN", "program": "our DFT code", "energy_above_hull_meV_per_atom": 28, "magnetic_order": "none"}, "notes_on_the_results": {"notes": ["Within 1.5 eV of the Fermi level the density of states, per eV and atom and averaged over about 0.1 eV, is highest (1.14) at +1.45 eV. Within 1.5 eV of the Fermi level it is lowest (0.57) at −0.75 eV."]}, "run_times": {"this_property": ["Our DFT code, r²SCAN single point with density of states (10 atoms, 7×7×7 k-mesh, 14×14×14 k-mesh for the density of states): 78 s on 16 vCPUs (AMD EPYC)."]}}